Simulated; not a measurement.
{"material": "amorphous Mg₂Pr₂O₅ on GaN", "family": "amorphous insulators on GaN and silicon carbide", "design": {"channel": "GaN", "host": "Pr", "guest": "Mg", "share": 0.5, "nitrogen": 0}, "what": "one periodic stack of amorphous Mg₂Pr₂O₅ and GaN(0001), with two interfaces", "formula": "Ga120Mg24Pr24H18N120O69", "method": "Quenched from the melt with the learned potential PET-MAD, and partly relaxed in r²SCAN (our DFT code) with the channel's inner planes held. The barriers use this stack's line-up, HSE06 edges for the channel, and dielectric-dependent PBE0 edges for the vibrating glass. The channel is two mirrored halves, whose backs are capped with hydrogen and face each other across a gap.", "check_against_measurements": {"summary": "Barriers for holes were compared with 18 photoemission values from three groups, mostly of simple oxides on GaN. A change of insulator within one group's values was 0.63 eV off, against 1.03 eV for predicting no change, but among the metal oxides alone it was hardly better than predicting no change. Barriers for electrons failed the same check (1.6 eV off, no better than no change), and oxynitrides, the interface's own dipole and the other properties are unchecked.", "properties": {"barrier for holes": {"bar": "missed, with an error in a change of 0.63 eV, where 0.5 was allowed and predicting no change gives 1.03", "least_change_taken_as_resolved": "0.65 eV"}}, "failed": {"barrier for electrons": "an error in a change of 1.63 eV, against a bar of 0.50 and 1.60 for predicting no change"}}, "known_limit": "Against 12 measured cases on GaN and SiC, ten of this method's conduction edges were within about 0.8 eV, as often high as low. MgO's was about 3 eV too low, and that of an oxide of Al and Ti 1.5 eV too high. So a change in the barrier for electrons between insulators was no better than predicting none. Where our DFT code holds a lanthanide's 4f shell in the core, it uses pslibrary's PAW files with an added f projector. That projector was set by agreement with VASP, so a repeat in VASP isn't wholly independent.", "caveats": ["The learned potential treated Pr as La. DFT has Pr with its 4f shell in the core, so the edges leave out any 4f levels.", "By our own rule, a cell is partly crystallised if its cations' strongest Bragg peak is over half a perfect crystal's. Glassy ones have 0.15 to 0.4 of it, and some lie between.", "The hybrid's gaps of these glasses can miss those of real films by about 2 eV either way. Silica's is 9.9 eV against a measured 8.9 (Afanas'ev and Stesmans, 2000), and MgO's barriers on GaN are 2.3 eV for holes and 0.1 for electrons, against a measured 1.2 and 2.8 (Supardan and colleagues, 2019)."], "against_photoemission": "This very pair wasn't compared. In the check's MgO on GaN, the insulator's conduction edge over the channel's valence edge is 2.91 eV below one group's measured value, and the barrier for holes is 1.12 eV above one group's measured value. This design may miss by another amount.", "quench_ps": 13.8, "partly_crystallised": false, "strongest_bragg_peak_of_the_cations": 0.254, "barriers_ev": {"electrons": 0.515, "holes": 1.492}, "r2scan_gap_at_one_k_point_ev": 2.426, "largest_force_left_ev_angstrom": 0.135, "structure_from_learned_potential": {"lattice_angstrom": [[9.567, 5.524, 0.0], [-9.567, 5.524, 0.0], [0.0, 0.0, 46.99]], "sites_fractional": [["Ga", 0.0069, 0.4995, 0.596], ["Ga", 0.161, 0.8262, 0.5946], ["Ga", 1.0, 0.9981, 0.5992], ["Ga", 0.1709, 0.3328, 0.5953], ["Ga", 0.3383, 0.6683, 0.5975], ["Ga", 0.3355, 0.1696, 0.5954], ["Ga", 0.4997, 0.498, 0.5954], ["Ga", 0.6661, 0.8352, 0.599], ["Ga", 0.5042, 0.0043, 0.5947], ["Ga", 0.6681, 0.3357, 0.5981], ["Ga", 0.8345, 0.6686, 0.5977], ["Ga", 0.835, 0.1714, 0.5999], ["N", 0.1714, 0.6649, 0.5824], ["N", 0.3318, 0.9984, 0.5831], ["N", 0.1653, 0.163, 0.583], ["N", 0.3352, 0.502, 0.5826], ["N", 0.5027, 0.8352, 0.5834], ["N", 0.5037, 0.3335, 0.5825], ["N", 0.6679, 0.6695, 0.5842], ["N", 0.8336, 0.0025, 0.5858], ["N", 0.672, 0.1722, 0.5836], ["N", 0.837, 0.5016, 0.5843], ["N", 0.9973, 0.8334, 0.5831], ["N", 0.0011, 0.3302, 0.5834], ["Ga", 0.1676, 0.6661, 0.5413], ["Ga", 0.3331, 0.9999, 0.5415], ["Ga", 0.1658, 0.1654, 0.5417], ["Ga", 0.3335, 0.5005, 0.5414], ["Ga", 0.5005, 0.8329, 0.5418], ["Ga", 0.5009, 0.3333, 0.5413], ["Ga", 0.6673, 0.6678, 0.5422], ["Ga", 0.8334, 0.0007, 0.5431], ["Ga", 0.6685, 0.1682, 0.5419], ["Ga", 0.8336, 0.5003, 0.5423], ["Ga", 0.9991, 0.8337, 0.5417], ["Ga", 0.9994, 0.3322, 0.5419], ["N", 0.0, 0.5, 0.5282], ["N", 0.1667, 0.8333, 0.5282], ["N", 0.0, 0.0, 0.5282], ["N", 0.1667, 0.3333, 0.5282], ["N", 0.3333, 0.6667, 0.5282], ["N", 0.3333, 0.1667, 0.5282], ["N", 0.5, 0.5, 0.5282], ["N", 0.6667, 0.8333, 0.5282], ["N", 0.5, 0.0, 0.5282], ["N", 0.6667, 0.3333, 0.5282], ["N", 0.8333, 0.6667, 0.5282], ["N", 0.8333, 0.1667, 0.5282], ["Ga", 0.0, 0.5, 0.4866], ["Ga", 0.1667, 0.8333, 0.4866], ["Ga", 0.0, 0.0, 0.4866], ["Ga", 0.1667, 0.3333, 0.4866], ["Ga", 0.3333, 0.6667, 0.4866], ["Ga", 0.3333, 0.1667, 0.4866], ["Ga", 0.5, 0.5, 0.4866], ["Ga", 0.6667, 0.8333, 0.4866], ["Ga", 0.5, 0.0, 0.4866], ["Ga", 0.6667, 0.3333, 0.4866], ["Ga", 0.8333, 0.6667, 0.4866], ["Ga", 0.8333, 0.1667, 0.4866], ["N", 0.1667, 0.6667, 0.4729], ["N", 0.3333, 1.0, 0.4729], ["N", 0.1667, 0.1667, 0.4729], ["N", 0.3333, 0.5, 0.4729], ["N", 0.5, 0.8333, 0.4729], ["N", 0.5, 0.3333, 0.4729], ["N", 0.6667, 0.6667, 0.4729], ["N", 0.8333, 1.0, 0.4729], ["N", 0.6667, 0.1667, 0.4729], ["N", 0.8333, 0.5, 0.4729], ["N", 0.0, 0.8333, 0.4729], ["N", 1.0, 0.3333, 0.4729], ["Ga", 0.1667, 0.6667, 0.4313], ["Ga", 0.3333, 1.0, 0.4313], ["Ga", 0.1667, 0.1667, 0.4313], ["Ga", 0.3333, 0.5, 0.4313], ["Ga", 0.5, 0.8333, 0.4313], ["Ga", 0.5, 0.3333, 0.4313], ["Ga", 0.6667, 0.6667, 0.4313], ["Ga", 0.8333, 1.0, 0.4313], ["Ga", 0.6667, 0.1667, 0.4313], ["Ga", 0.8333, 0.5, 0.4313], ["Ga", 0.0, 0.8333, 0.4313], ["Ga", 1.0, 0.3333, 0.4313], ["N", 0.0, 0.5, 0.4177], ["N", 0.1667, 0.8333, 0.4177], ["N", 0.0, 0.0, 0.4177], ["N", 0.1667, 0.3333, 0.4177], ["N", 0.3333, 0.6667, 0.4177], ["N", 0.3333, 0.1667, 0.4177], ["N", 0.5, 0.5, 0.4177], ["N", 0.6667, 0.8333, 0.4177], ["N", 0.5, 0.0, 0.4177], ["N", 0.6667, 0.3333, 0.4177], ["N", 0.8333, 0.6667, 0.4177], ["N", 0.8333, 0.1667, 0.4177], ["Ga", 0.0, 0.5, 0.376], ["Ga", 0.1667, 0.8333, 0.376], ["Ga", 0.0, 0.0, 0.376], ["Ga", 0.1667, 0.3333, 0.376], ["Ga", 0.3333, 0.6667, 0.376], ["Ga", 0.3333, 0.1667, 0.376], ["Ga", 0.5, 0.5, 0.376], ["Ga", 0.6667, 0.8333, 0.376], ["Ga", 0.5, 0.0, 0.376], ["Ga", 0.6667, 0.3333, 0.376], ["Ga", 0.8333, 0.6667, 0.376], ["Ga", 0.8333, 0.1667, 0.376], ["N", 0.1667, 0.6667, 0.3624], ["N", 0.3333, 1.0, 0.3624], ["N", 0.1667, 0.1667, 0.3624], ["N", 0.3333, 0.5, 0.3624], ["N", 0.5, 0.8333, 0.3624], ["N", 0.5, 0.3333, 0.3624], ["N", 0.6667, 0.6667, 0.3624], ["N", 0.8333, 1.0, 0.3624], ["N", 0.6667, 0.1667, 0.3624], ["N", 0.8333, 0.5, 0.3624], ["N", 0.0, 0.8333, 0.3624], ["N", 1.0, 0.3333, 0.3624], ["H", 0.3333, 1.0, 0.3407], ["H", 0.1667, 0.1667, 0.3407], ["H", 0.3333, 0.5, 0.3407], ["H", 0.5, 0.8333, 0.3407], ["H", 0.6667, 0.6667, 0.3407], ["H", 0.6667, 0.1667, 0.3407], ["H", 0.8333, 0.5, 0.3407], ["H", 0.0, 0.8333, 0.3407], ["H", 1.0, 0.3333, 0.3407], ["Ga", 0.0063, 0.5014, 0.0006], ["Ga", 0.1648, 0.8325, 0.9988], ["Ga", 0.9998, 0.9953, 0.9998], ["Ga", 0.1678, 0.3317, 0.9993], ["Ga", 0.3353, 0.6655, 0.0], ["Ga", 0.333, 0.1652, 0.0009], ["Ga", 0.5001, 0.499, 0.9985], ["Ga", 0.667, 0.8291, 0.9978], ["Ga", 0.4914, 0.9894, 0.0022], ["Ga", 0.6664, 0.3271, 0.0008], ["Ga", 0.8311, 0.6619, 0.0013], ["Ga", 0.8341, 0.1648, 0.0022], ["N", 0.1695, 0.6687, 0.0136], ["N", 0.3289, 0.9972, 0.0141], ["N", 0.1662, 0.1648, 0.0136], ["N", 0.3337, 0.4974, 0.0133], ["N", 0.5024, 0.8292, 0.014], ["N", 0.5013, 0.3319, 0.0133], ["N", 0.6652, 0.6644, 0.0134], ["N", 0.8324, 0.9959, 0.0132], ["N", 0.6622, 0.159, 0.0143], ["N", 0.8341, 0.494, 0.0137], ["N", 0.9988, 0.8297, 0.0139], ["N", 0.0023, 0.333, 0.0138], ["Ga", 0.1675, 0.6676, 0.0551], ["Ga", 0.3322, 0.9995, 0.0555], ["Ga", 0.1664, 0.1666, 0.0551], ["Ga", 0.3337, 0.4996, 0.0548], ["Ga", 0.5009, 0.8323, 0.0553], ["Ga", 0.5002, 0.3337, 0.055], ["Ga", 0.666, 0.6666, 0.0549], ["Ga", 0.8328, 0.9984, 0.0549], ["Ga", 0.666, 0.1658, 0.0557], ["Ga", 0.8336, 0.4992, 0.0553], ["Ga", 0.0004, 0.8332, 0.0552], ["Ga", 0.001, 0.3338, 0.0554], ["N", 0.0, 0.5, 0.0689], ["N", 0.1667, 0.8333, 0.0689], ["N", 0.0, 0.0, 0.0689], ["N", 0.1667, 0.3333, 0.0689], ["N", 0.3333, 0.6667, 0.0689], ["N", 0.3333, 0.1667, 0.0689], ["N", 0.5, 0.5, 0.0689], ["N", 0.6667, 0.8333, 0.0689], ["N", 0.5, 0.0, 0.0689], ["N", 0.6667, 0.3333, 0.0689], ["N", 0.8333, 0.6667, 0.0689], ["N", 0.8333, 0.1667, 0.0689], ["Ga", 0.0, 0.5, 0.1105], ["Ga", 0.1667, 0.8333, 0.1105], ["Ga", 0.0, 0.0, 0.1105], ["Ga", 0.1667, 0.3333, 0.1105], ["Ga", 0.3333, 0.6667, 0.1105], ["Ga", 0.3333, 0.1667, 0.1105], ["Ga", 0.5, 0.5, 0.1105], ["Ga", 0.6667, 0.8333, 0.1105], ["Ga", 0.5, 0.0, 0.1105], ["Ga", 0.6667, 0.3333, 0.1105], ["Ga", 0.8333, 0.6667, 0.1105], ["Ga", 0.8333, 0.1667, 0.1105], ["N", 0.1667, 0.6667, 0.1242], ["N", 0.3333, 1.0, 0.1242], ["N", 0.1667, 0.1667, 0.1242], ["N", 0.3333, 0.5, 0.1242], ["N", 0.5, 0.8333, 0.1242], ["N", 0.5, 0.3333, 0.1242], ["N", 0.6667, 0.6667, 0.1242], ["N", 0.8333, 1.0, 0.1242], ["N", 0.6667, 0.1667, 0.1242], ["N", 0.8333, 0.5, 0.1242], ["N", 0.0, 0.8333, 0.1242], ["N", 1.0, 0.3333, 0.1242], ["Ga", 0.1667, 0.6667, 0.1658], ["Ga", 0.3333, 1.0, 0.1658], ["Ga", 0.1667, 0.1667, 0.1658], ["Ga", 0.3333, 0.5, 0.1658], ["Ga", 0.5, 0.8333, 0.1658], ["Ga", 0.5, 0.3333, 0.1658], ["Ga", 0.6667, 0.6667, 0.1658], ["Ga", 0.8333, 1.0, 0.1658], ["Ga", 0.6667, 0.1667, 0.1658], ["Ga", 0.8333, 0.5, 0.1658], ["Ga", 0.0, 0.8333, 0.1658], ["Ga", 1.0, 0.3333, 0.1658], ["N", 0.0, 0.5, 0.1794], ["N", 0.1667, 0.8333, 0.1794], ["N", 0.0, 0.0, 0.1794], ["N", 0.1667, 0.3333, 0.1794], ["N", 0.3333, 0.6667, 0.1794], ["N", 0.3333, 0.1667, 0.1794], ["N", 0.5, 0.5, 0.1794], ["N", 0.6667, 0.8333, 0.1794], ["N", 0.5, 0.0, 0.1794], ["N", 0.6667, 0.3333, 0.1794], ["N", 0.8333, 0.6667, 0.1794], ["N", 0.8333, 0.1667, 0.1794], ["Ga", 0.0, 0.5, 0.2211], ["Ga", 0.1667, 0.8333, 0.2211], ["Ga", 0.0, 0.0, 0.2211], ["Ga", 0.1667, 0.3333, 0.2211], ["Ga", 0.3333, 0.6667, 0.2211], ["Ga", 0.3333, 0.1667, 0.2211], ["Ga", 0.5, 0.5, 0.2211], ["Ga", 0.6667, 0.8333, 0.2211], ["Ga", 0.5, 0.0, 0.2211], ["Ga", 0.6667, 0.3333, 0.2211], ["Ga", 0.8333, 0.6667, 0.2211], ["Ga", 0.8333, 0.1667, 0.2211], ["N", 0.1667, 0.6667, 0.2347], ["N", 0.3333, 1.0, 0.2347], ["N", 0.1667, 0.1667, 0.2347], ["N", 0.3333, 0.5, 0.2347], ["N", 0.5, 0.8333, 0.2347], ["N", 0.5, 0.3333, 0.2347], ["N", 0.6667, 0.6667, 0.2347], ["N", 0.8333, 1.0, 0.2347], ["N", 0.6667, 0.1667, 0.2347], ["N", 0.8333, 0.5, 0.2347], ["N", 0.0, 0.8333, 0.2347], ["N", 1.0, 0.3333, 0.2347], ["H", 0.3333, 1.0, 0.2564], ["H", 0.1667, 0.1667, 0.2564], ["H", 0.3333, 0.5, 0.2564], ["H", 0.5, 0.8333, 0.2564], ["H", 0.6667, 0.6667, 0.2564], ["H", 0.6667, 0.1667, 0.2564], ["H", 0.8333, 0.5, 0.2564], ["H", 0.0, 0.8333, 0.2564], ["H", 1.0, 0.3333, 0.2564], ["O", 0.8364, 0.1945, 0.6404], ["Pr", 0.3798, 0.4924, 0.7307], ["O", 0.2201, 0.0702, 0.6853], ["O", 0.0203, 0.4978, 0.6353], ["O", 0.8252, 0.1782, 0.963], ["O", 0.9386, 0.6537, 0.9074], ["Pr", 0.8269, 0.8148, 0.7415], ["Mg", 0.4969, 0.8205, 0.9391], ["O", 0.8493, 0.7171, 0.7866], ["Mg", 0.4861, 0.8594, 0.6558], ["O", 0.0519, 0.2065, 0.6838], ["O", 0.6876, 0.8191, 0.8219], ["Mg", 0.0024, 0.6699, 0.9464], ["O", 0.8081, 0.2924, 0.7345], ["O", 0.0204, 0.5122, 0.9603], ["O", 0.312, 0.8613, 0.6783], ["O", 0.0562, 0.6147, 0.7557], ["Mg", 0.8543, 0.3561, 0.9469], ["O", 0.7831, 0.0751, 0.8624], ["Pr", 0.8933, 0.1891, 0.7699], ["Pr", 0.6428, 0.16, 0.8809], ["O", 0.0278, 0.3232, 0.8144], ["Pr", 0.402, 0.3285, 0.8743], ["Mg", 0.1711, 0.1664, 0.9447], ["O", 0.2193, 0.9994, 0.7972], ["Mg", 0.1459, 0.6894, 0.8463], ["Pr", 0.8545, 0.0283, 0.9316], ["O", 0.0303, 0.5968, 0.8126], ["Pr", 0.203, 0.5565, 0.7898], ["O", 0.7597, 0.3647, 0.8509], ["O", 0.0613, 0.8996, 0.7297], ["Mg", 0.2915, 0.03, 0.8364], ["O", 0.4682, 0.9696, 0.9626], ["O", 0.345, 0.669, 0.9612], ["O", 0.3526, 0.6716, 0.6374], ["O", 0.3905, 0.4994, 0.7872], ["O", 0.3366, 0.1663, 0.6348], ["O", 0.6555, 0.0513, 0.7758], ["O", 0.5421, 0.222, 0.6884], ["O", 0.6619, 0.3003, 0.9606], ["Pr", 0.257, 0.2468, 0.7947], ["Pr", 0.6489, 0.6492, 0.6643], ["Mg", 0.6461, 0.169, 0.6588], ["O", 0.1694, 0.3284, 0.9598], ["Pr", 0.217, 0.5088, 0.9299], ["O", 0.6679, 0.8275, 0.9579], ["Pr", 0.596, 0.5732, 0.811], ["O", 0.4577, 0.3214, 0.8249], ["Mg", 0.185, 0.6616, 0.6571], ["O", 0.0612, 0.508, 0.8671], ["O", 0.4874, 0.4803, 0.6341], ["O", 0.1814, 0.3291, 0.6344], ["O", 0.5714, 0.3897, 0.9074], ["O", 0.6518, 0.8343, 0.6393], ["Mg", 0.6126, 0.283, 0.8202], ["Mg", 0.8578, 0.5046, 0.6491], ["O", 0.7019, 0.3997, 0.7858], ["O", 0.8419, 0.3106, 0.9075], ["Pr", 0.0342, 0.8274, 0.6746], ["Mg", 0.3449, 0.5912, 0.8669], ["O", 0.495, 0.0818, 0.8358], ["Mg", 0.8917, 0.483, 0.8862], ["O", 0.3358, 0.1651, 0.9606], ["Pr", 0.2142, 0.8671, 0.759], ["O", 0.5163, 0.5732, 0.857], ["O", 0.1569, 0.8116, 0.6335], ["O", 0.0729, 0.1255, 0.9065], ["O", 0.2489, 0.4063, 0.8847], ["Mg", 0.94, 0.4222, 0.8329], ["O", 0.6717, 0.3453, 0.6383], ["Pr", 0.0178, 0.4717, 0.7169], ["O", 0.1664, 0.1357, 0.8437], ["Pr", 0.9768, 0.9096, 0.8156], ["O", 0.1272, 0.8559, 0.851], ["O", 0.0075, 0.0063, 0.961], ["O", 0.6257, 0.9997, 0.9159], ["Pr", 0.13, 0.1397, 0.7231], ["O", 0.5109, 0.4893, 0.9597], ["O", 0.1891, 0.5087, 0.6823], ["Mg", 0.3264, 0.4895, 0.6555], ["O", 0.4416, 0.4508, 0.6867], ["O", 0.5046, 0.0176, 0.6338], ["O", 0.0033, 0.9957, 0.6387], ["O", 0.1605, 0.8369, 0.9591], ["O", 0.0127, 0.063, 0.78], ["Pr", 0.5946, 0.2696, 0.7401], ["O", 0.8166, 0.8393, 0.8978], ["Mg", 0.4878, 0.3187, 0.6583], ["Pr", 0.6439, 0.8292, 0.8721], ["Pr", 0.6922, 0.629, 0.9279], ["O", 0.1342, 0.373, 0.7498], ["O", 0.6185, 0.9944, 0.6852], ["Pr", 0.0334, 0.2375, 0.8653], ["O", 0.4264, 0.0313, 0.7368], ["Mg", 0.3756, 0.0413, 0.698], ["O", 0.579, 0.7095, 0.732], ["O", 0.8344, 0.6481, 0.9628], ["Pr", 0.0769, 0.9082, 0.8955], ["O", 0.8299, 0.814, 0.6913], ["O", 0.832, 0.6604, 0.6374], ["Mg", 0.1694, 0.1623, 0.6535], ["O", 0.4318, 0.6992, 0.9028], ["O", 0.3559, 0.2758, 0.7471], ["O", 0.8388, 0.0219, 0.7307], ["O", 0.3283, 0.7028, 0.8355], ["O", 0.3129, 0.0473, 0.904], ["Mg", 0.3236, 0.9946, 0.9439], ["Pr", 0.8334, 0.0197, 0.6725], ["Mg", 0.5081, 0.3227, 0.946], ["O", 0.3745, 0.7843, 0.7719], ["Mg", 0.0367, 0.3435, 0.6544], ["O", 0.9578, 0.5921, 0.6846], ["Pr", 0.5228, 0.9033, 0.8108], ["Mg", 0.3209, 0.9854, 0.6438], ["Pr", 0.5702, 0.9225, 0.7327], ["Mg", 0.6375, 0.1154, 0.9496], ["Mg", 0.8953, 0.5675, 0.7829]]}, "structure_after_r2scan": {"lattice_angstrom": [[9.567, 5.524, 0.0], [-9.567, 5.524, 0.0], [0.0, 0.0, 46.99]], "sites_fractional": [["Ga", 0.0073, 0.5013, 0.5962], ["Ga", 0.1599, 0.8285, 0.5949], ["Ga", 0.9989, 0.0004, 0.5995], ["Ga", 0.1707, 0.3358, 0.5958], ["Ga", 0.3373, 0.6713, 0.5978], ["Ga", 0.3354, 0.1726, 0.5957], ["Ga", 0.4987, 0.4998, 0.5954], ["Ga", 0.6655, 0.8389, 0.599], ["Ga", 0.5037, 0.0071, 0.5949], ["Ga", 0.6684, 0.3384, 0.5983], ["Ga", 0.8347, 0.6712, 0.5975], ["Ga", 0.8345, 0.1735, 0.6002], ["N", 0.1707, 0.6676, 0.5826], ["N", 0.3312, 0.0009, 0.5833], ["N", 0.165, 0.1658, 0.5834], ["N", 0.3345, 0.5047, 0.5827], ["N", 0.502, 0.8378, 0.5835], ["N", 0.5038, 0.3357, 0.5825], ["N", 0.6675, 0.6722, 0.5844], ["N", 0.8334, 0.005, 0.5858], ["N", 0.672, 0.1744, 0.5837], ["N", 0.8376, 0.5041, 0.5844], ["N", 0.997, 0.8363, 0.5831], ["N", 0.0008, 0.332, 0.5835], ["Ga", 0.1676, 0.6665, 0.5415], ["Ga", 0.333, 0.0001, 0.5417], ["Ga", 0.1657, 0.1658, 0.542], ["Ga", 0.3332, 0.5009, 0.5416], ["Ga", 0.5003, 0.8333, 0.542], ["Ga", 0.501, 0.3335, 0.5414], ["Ga", 0.6672, 0.6682, 0.5424], ["Ga", 0.8335, 0.0011, 0.5432], ["Ga", 0.6686, 0.1686, 0.5421], ["Ga", 0.8337, 0.5005, 0.5424], ["Ga", 0.9991, 0.8341, 0.5418], ["Ga", 0.9994, 0.3323, 0.5421], ["N", 0.0, 0.5, 0.5282], ["N", 0.1667, 0.8333, 0.5282], ["N", 0.0, 0.0, 0.5282], ["N", 0.1667, 0.3333, 0.5282], ["N", 0.3333, 0.6667, 0.5282], ["N", 0.3333, 0.1667, 0.5282], ["N", 0.5, 0.5, 0.5282], ["N", 0.6667, 0.8333, 0.5282], ["N", 0.5, 0.0, 0.5282], ["N", 0.6667, 0.3333, 0.5282], ["N", 0.8333, 0.6667, 0.5282], ["N", 0.8333, 0.1667, 0.5282], ["Ga", 0.0, 0.5, 0.4866], ["Ga", 0.1667, 0.8333, 0.4866], ["Ga", 0.0, 0.0, 0.4866], ["Ga", 0.1667, 0.3333, 0.4866], ["Ga", 0.3333, 0.6667, 0.4866], ["Ga", 0.3333, 0.1667, 0.4866], ["Ga", 0.5, 0.5, 0.4866], ["Ga", 0.6667, 0.8333, 0.4866], ["Ga", 0.5, 0.0, 0.4866], ["Ga", 0.6667, 0.3333, 0.4866], ["Ga", 0.8333, 0.6667, 0.4866], ["Ga", 0.8333, 0.1667, 0.4866], ["N", 0.1667, 0.6667, 0.4729], ["N", 0.3333, 1.0, 0.4729], ["N", 0.1667, 0.1667, 0.4729], ["N", 0.3333, 0.5, 0.4729], ["N", 0.5, 0.8333, 0.4729], ["N", 0.5, 0.3333, 0.4729], ["N", 0.6667, 0.6667, 0.4729], ["N", 0.8333, 1.0, 0.4729], ["N", 0.6667, 0.1667, 0.4729], ["N", 0.8333, 0.5, 0.4729], ["N", 0.0, 0.8333, 0.4729], ["N", 1.0, 0.3333, 0.4729], ["Ga", 0.1667, 0.6667, 0.4313], ["Ga", 0.3333, 1.0, 0.4313], ["Ga", 0.1667, 0.1667, 0.4313], ["Ga", 0.3333, 0.5, 0.4313], ["Ga", 0.5, 0.8333, 0.4313], ["Ga", 0.5, 0.3333, 0.4313], ["Ga", 0.6667, 0.6667, 0.4313], ["Ga", 0.8333, 1.0, 0.4313], ["Ga", 0.6667, 0.1667, 0.4313], ["Ga", 0.8333, 0.5, 0.4313], ["Ga", 0.0, 0.8333, 0.4313], ["Ga", 1.0, 0.3333, 0.4313], ["N", 0.0, 0.5, 0.4177], ["N", 0.1667, 0.8333, 0.4177], ["N", 0.0, 0.0, 0.4177], ["N", 0.1667, 0.3333, 0.4177], ["N", 0.3333, 0.6667, 0.4177], ["N", 0.3333, 0.1667, 0.4177], ["N", 0.5, 0.5, 0.4177], ["N", 0.6667, 0.8333, 0.4177], ["N", 0.5, 0.0, 0.4177], ["N", 0.6667, 0.3333, 0.4177], ["N", 0.8333, 0.6667, 0.4177], ["N", 0.8333, 0.1667, 0.4177], ["Ga", 0.0, 0.5, 0.376], ["Ga", 0.1667, 0.8333, 0.376], ["Ga", 0.0, 0.0, 0.376], ["Ga", 0.1667, 0.3333, 0.376], ["Ga", 0.3333, 0.6667, 0.376], ["Ga", 0.3333, 0.1667, 0.376], ["Ga", 0.5, 0.5, 0.376], ["Ga", 0.6667, 0.8333, 0.376], ["Ga", 0.5, 0.0, 0.376], ["Ga", 0.6667, 0.3333, 0.376], ["Ga", 0.8333, 0.6667, 0.376], ["Ga", 0.8333, 0.1667, 0.376], ["N", 0.1667, 0.6667, 0.3624], ["N", 0.3333, 1.0, 0.3624], ["N", 0.1667, 0.1667, 0.3624], ["N", 0.3333, 0.5, 0.3624], ["N", 0.5, 0.8333, 0.3624], ["N", 0.5, 0.3333, 0.3624], ["N", 0.6667, 0.6667, 0.3624], ["N", 0.8333, 1.0, 0.3624], ["N", 0.6667, 0.1667, 0.3624], ["N", 0.8333, 0.5, 0.3624], ["N", 0.0, 0.8333, 0.3624], ["N", 1.0, 0.3333, 0.3624], ["H", 0.3333, 1.0, 0.3407], ["H", 0.1667, 0.1667, 0.3407], ["H", 0.3333, 0.5, 0.3407], ["H", 0.5, 0.8333, 0.3407], ["H", 0.6667, 0.6667, 0.3407], ["H", 0.6667, 0.1667, 0.3407], ["H", 0.8333, 0.5, 0.3407], ["H", 0.0, 0.8333, 0.3407], ["H", 1.0, 0.3333, 0.3407], ["Ga", 0.0051, 0.5014, 0.0003], ["Ga", 0.163, 0.8308, 0.0002], ["Ga", 0.0003, 0.9956, 0.9986], ["Ga", 0.1669, 0.3287, 0.998], ["Ga", 0.3336, 0.6646, 0.0002], ["Ga", 0.3324, 0.1673, 0.0018], ["Ga", 0.4986, 0.4997, 0.9985], ["Ga", 0.664, 0.8289, 0.9976], ["Ga", 0.4885, 0.9894, 0.0022], ["Ga", 0.6648, 0.3291, 0.0001], ["Ga", 0.8295, 0.6627, 0.0014], ["Ga", 0.8325, 0.1661, 0.0016], ["N", 0.1679, 0.6668, 0.014], ["N", 0.3277, 0.9977, 0.0147], ["N", 0.1637, 0.164, 0.0137], ["N", 0.3311, 0.4955, 0.013], ["N", 0.5008, 0.8298, 0.014], ["N", 0.502, 0.3344, 0.0136], ["N", 0.6637, 0.6654, 0.0134], ["N", 0.8318, 0.9968, 0.0123], ["N", 0.6606, 0.1604, 0.0137], ["N", 0.8334, 0.4944, 0.0134], ["N", 0.9968, 0.8303, 0.0141], ["N", 0.002, 0.3329, 0.0131], ["Ga", 0.1671, 0.667, 0.0553], ["Ga", 0.3321, 0.9996, 0.0558], ["Ga", 0.1656, 0.1665, 0.055], ["Ga", 0.333, 0.4989, 0.0546], ["Ga", 0.5007, 0.8325, 0.0552], ["Ga", 0.5007, 0.3343, 0.0551], ["Ga", 0.6657, 0.6667, 0.0548], ["Ga", 0.8329, 0.9985, 0.0544], ["Ga", 0.6657, 0.1661, 0.0554], ["Ga", 0.8335, 0.4991, 0.0551], ["Ga", 0.9999, 0.8337, 0.0552], ["Ga", 0.0014, 0.3338, 0.0549], ["N", 0.0, 0.5, 0.0689], ["N", 0.1667, 0.8333, 0.0689], ["N", 0.0, 0.0, 0.0689], ["N", 0.1667, 0.3333, 0.0689], ["N", 0.3333, 0.6667, 0.0689], ["N", 0.3333, 0.1667, 0.0689], ["N", 0.5, 0.5, 0.0689], ["N", 0.6667, 0.8333, 0.0689], ["N", 0.5, 0.0, 0.0689], ["N", 0.6667, 0.3333, 0.0689], ["N", 0.8333, 0.6667, 0.0689], ["N", 0.8333, 0.1667, 0.0689], ["Ga", 0.0, 0.5, 0.1105], ["Ga", 0.1667, 0.8333, 0.1105], ["Ga", 0.0, 0.0, 0.1105], ["Ga", 0.1667, 0.3333, 0.1105], ["Ga", 0.3333, 0.6667, 0.1105], ["Ga", 0.3333, 0.1667, 0.1105], ["Ga", 0.5, 0.5, 0.1105], ["Ga", 0.6667, 0.8333, 0.1105], ["Ga", 0.5, 0.0, 0.1105], ["Ga", 0.6667, 0.3333, 0.1105], ["Ga", 0.8333, 0.6667, 0.1105], ["Ga", 0.8333, 0.1667, 0.1105], ["N", 0.1667, 0.6667, 0.1242], ["N", 0.3333, 1.0, 0.1242], ["N", 0.1667, 0.1667, 0.1242], ["N", 0.3333, 0.5, 0.1242], ["N", 0.5, 0.8333, 0.1242], ["N", 0.5, 0.3333, 0.1242], ["N", 0.6667, 0.6667, 0.1242], ["N", 0.8333, 1.0, 0.1242], ["N", 0.6667, 0.1667, 0.1242], ["N", 0.8333, 0.5, 0.1242], ["N", 0.0, 0.8333, 0.1242], ["N", 1.0, 0.3333, 0.1242], ["Ga", 0.1667, 0.6667, 0.1658], ["Ga", 0.3333, 1.0, 0.1658], ["Ga", 0.1667, 0.1667, 0.1658], ["Ga", 0.3333, 0.5, 0.1658], ["Ga", 0.5, 0.8333, 0.1658], ["Ga", 0.5, 0.3333, 0.1658], ["Ga", 0.6667, 0.6667, 0.1658], ["Ga", 0.8333, 1.0, 0.1658], ["Ga", 0.6667, 0.1667, 0.1658], ["Ga", 0.8333, 0.5, 0.1658], ["Ga", 0.0, 0.8333, 0.1658], ["Ga", 1.0, 0.3333, 0.1658], ["N", 0.0, 0.5, 0.1794], ["N", 0.1667, 0.8333, 0.1794], ["N", 0.0, 0.0, 0.1794], ["N", 0.1667, 0.3333, 0.1794], ["N", 0.3333, 0.6667, 0.1794], ["N", 0.3333, 0.1667, 0.1794], ["N", 0.5, 0.5, 0.1794], ["N", 0.6667, 0.8333, 0.1794], ["N", 0.5, 0.0, 0.1794], ["N", 0.6667, 0.3333, 0.1794], ["N", 0.8333, 0.6667, 0.1794], ["N", 0.8333, 0.1667, 0.1794], ["Ga", 0.0, 0.5, 0.2211], ["Ga", 0.1667, 0.8333, 0.2211], ["Ga", 0.0, 0.0, 0.2211], ["Ga", 0.1667, 0.3333, 0.2211], ["Ga", 0.3333, 0.6667, 0.2211], ["Ga", 0.3333, 0.1667, 0.2211], ["Ga", 0.5, 0.5, 0.2211], ["Ga", 0.6667, 0.8333, 0.2211], ["Ga", 0.5, 0.0, 0.2211], ["Ga", 0.6667, 0.3333, 0.2211], ["Ga", 0.8333, 0.6667, 0.2211], ["Ga", 0.8333, 0.1667, 0.2211], ["N", 0.1667, 0.6667, 0.2347], ["N", 0.3333, 1.0, 0.2347], ["N", 0.1667, 0.1667, 0.2347], ["N", 0.3333, 0.5, 0.2347], ["N", 0.5, 0.8333, 0.2347], ["N", 0.5, 0.3333, 0.2347], ["N", 0.6667, 0.6667, 0.2347], ["N", 0.8333, 1.0, 0.2347], ["N", 0.6667, 0.1667, 0.2347], ["N", 0.8333, 0.5, 0.2347], ["N", 0.0, 0.8333, 0.2347], ["N", 1.0, 0.3333, 0.2347], ["H", 0.3333, 1.0, 0.2564], ["H", 0.1667, 0.1667, 0.2564], ["H", 0.3333, 0.5, 0.2564], ["H", 0.5, 0.8333, 0.2564], ["H", 0.6667, 0.6667, 0.2564], ["H", 0.6667, 0.1667, 0.2564], ["H", 0.8333, 0.5, 0.2564], ["H", 0.0, 0.8333, 0.2564], ["H", 1.0, 0.3333, 0.2564], ["O", 0.8352, 0.196, 0.6406], ["Pr", 0.3764, 0.5086, 0.7296], ["O", 0.2194, 0.0814, 0.6856], ["O", 0.0216, 0.4994, 0.6354], ["O", 0.8182, 0.1807, 0.9623], ["O", 0.9344, 0.6652, 0.9074], ["Pr", 0.822, 0.8336, 0.7417], ["Mg", 0.486, 0.8236, 0.939], ["O", 0.8441, 0.7403, 0.7866], ["Mg", 0.4814, 0.8657, 0.6568], ["O", 0.0473, 0.2119, 0.6843], ["O", 0.6722, 0.8425, 0.8204], ["Mg", 0.9992, 0.6738, 0.9465], ["O", 0.8186, 0.3205, 0.7333], ["O", 0.0171, 0.5127, 0.9595], ["O", 0.3104, 0.8713, 0.6786], ["O", 0.0634, 0.6411, 0.7559], ["Mg", 0.8515, 0.3581, 0.9451], ["O", 0.7649, 0.086, 0.8582], ["Pr", 0.8939, 0.2156, 0.7686], ["Pr", 0.6538, 0.1852, 0.8796], ["O", 0.0349, 0.3487, 0.8127], ["Pr", 0.4025, 0.3664, 0.8715], ["Mg", 0.1741, 0.1569, 0.9398], ["O", 0.2159, 0.0256, 0.7966], ["Mg", 0.149, 0.7277, 0.8441], ["Pr", 0.8439, 0.0257, 0.9328], ["O", 0.0317, 0.6264, 0.8119], ["Pr", 0.2096, 0.5898, 0.789], ["O", 0.7738, 0.3907, 0.8499], ["O", 0.0566, 0.9107, 0.7292], ["Mg", 0.289, 0.0647, 0.8355], ["O", 0.461, 0.9707, 0.9626], ["O", 0.3441, 0.669, 0.9617], ["O", 0.3487, 0.6784, 0.6377], ["O", 0.3859, 0.5247, 0.7856], ["O", 0.3362, 0.1717, 0.6351], ["O", 0.6491, 0.1001, 0.7741], ["O", 0.5452, 0.2337, 0.689], ["O", 0.6597, 0.3059, 0.9592], ["Pr", 0.2495, 0.2783, 0.7941], ["Pr", 0.6515, 0.6592, 0.6624], ["Mg", 0.6443, 0.1751, 0.6593], ["O", 0.1682, 0.3198, 0.9583], ["Pr", 0.2071, 0.5061, 0.9315], ["O", 0.6594, 0.8259, 0.9574], ["Pr", 0.5891, 0.6028, 0.8094], ["O", 0.4583, 0.3498, 0.8234], ["Mg", 0.1797, 0.668, 0.6584], ["O", 0.0818, 0.5465, 0.8655], ["O", 0.4845, 0.4834, 0.6338], ["O", 0.1813, 0.3363, 0.6349], ["O", 0.5631, 0.3952, 0.9059], ["O", 0.651, 0.8429, 0.6393], ["Mg", 0.617, 0.3143, 0.8201], ["Mg", 0.8624, 0.5127, 0.6491], ["O", 0.7025, 0.4247, 0.7848], ["O", 0.8657, 0.331, 0.905], ["Pr", 0.0333, 0.842, 0.675], ["Mg", 0.3047, 0.6074, 0.8673], ["O", 0.4927, 0.1135, 0.8378], ["Mg", 0.9061, 0.5045, 0.8851], ["O", 0.3381, 0.1709, 0.9626], ["Pr", 0.2134, 0.8904, 0.7596], ["O", 0.5026, 0.5959, 0.8559], ["O", 0.1532, 0.8175, 0.6337], ["O", 0.0387, 0.1223, 0.9034], ["O", 0.2355, 0.4194, 0.8854], ["Mg", 0.9533, 0.4515, 0.8315], ["O", 0.6746, 0.3521, 0.6383], ["Pr", 0.0274, 0.4974, 0.718], ["O", 0.1655, 0.1686, 0.8422], ["Pr", 0.9791, 0.9385, 0.814], ["O", 0.1203, 0.887, 0.8496], ["O", 0.0072, 0.0049, 0.9595], ["O", 0.6208, 0.0124, 0.9145], ["Pr", 0.13, 0.1503, 0.7238], ["O", 0.5092, 0.4923, 0.9597], ["O", 0.198, 0.519, 0.6844], ["Mg", 0.3282, 0.4988, 0.6558], ["O", 0.4537, 0.4722, 0.6867], ["O", 0.5031, 0.0233, 0.6339], ["O", 1.0, 0.0002, 0.6392], ["O", 0.1572, 0.8311, 0.9612], ["O", 0.014, 0.088, 0.7769], ["Pr", 0.5954, 0.2735, 0.7427], ["O", 0.7903, 0.8371, 0.898], ["Mg", 0.4895, 0.3279, 0.6587], ["Pr", 0.6194, 0.8373, 0.8724], ["Pr", 0.6886, 0.6327, 0.9283], ["O", 0.1345, 0.3977, 0.75], ["O", 0.6131, 0.0012, 0.6858], ["Pr", 0.023, 0.2488, 0.8656], ["O", 0.4174, 0.042, 0.7366], ["Mg", 0.3763, 0.055, 0.6977], ["O", 0.5751, 0.7268, 0.7349], ["O", 0.8315, 0.65, 0.963], ["Pr", 0.0468, 0.9099, 0.8942], ["O", 0.8241, 0.8206, 0.6918], ["O", 0.8336, 0.6662, 0.6373], ["Mg", 0.1671, 0.1688, 0.6539], ["O", 0.4111, 0.714, 0.9021], ["O", 0.3493, 0.2935, 0.7466], ["O", 0.825, 0.0357, 0.7313], ["O", 0.3314, 0.7409, 0.8347], ["O", 0.2593, 0.0623, 0.9118], ["Mg", 0.3086, 0.9949, 0.9462], ["Pr", 0.8277, 0.025, 0.6738], ["Mg", 0.5013, 0.3253, 0.9449], ["O", 0.3794, 0.8138, 0.7722], ["Mg", 0.0358, 0.3469, 0.6556], ["O", 0.9773, 0.6114, 0.6827], ["Pr", 0.5278, 0.9405, 0.8111], ["Mg", 0.3189, 0.9897, 0.6438], ["Pr", 0.5668, 0.9378, 0.734], ["Mg", 0.6284, 0.1177, 0.9495], ["Mg", 0.8944, 0.5926, 0.7825]]}, "definitions": "The barrier for holes is the channel's valence edge less the insulator's, and that for electrons is the insulator's conduction edge less the channel's. By our own rule, the glass's valence edge passes over one filled level for every 20 anions, which in oxides usually puts it 0.2 to 0.7 eV under the highest, and with nitrogen can put it further. Its conduction edge passes over up to as many empty levels that are spread over fewer than ten atoms.", "run_times": ["r²SCAN and HSE06 on the channel's crystal in our DFT code (4 atoms): 11 s on 16 vCPUs (Intel Xeon).", "melt, quench and vibrations of the glass with PET-MAD, 6 runs (108 atoms): 841 to 1,004 s each on 4 vCPUs (Intel Xeon).", "r²SCAN relaxation of the glass in our DFT code, 6 runs (108 atoms): 137 to 1,464 s each on 16 vCPUs (AMD EPYC, Intel Xeon).", "levels of the glass in our DFT code, once with HSE06 and twice with dielectric-dependent PBE0, 6 runs (108 atoms): 282 to 1,010 s each on 16 vCPUs (AMD EPYC, Intel Xeon).", "melt and quench of the insulator on the channel with PET-MAD, 10 runs (285 atoms): 1,352 to 2,229 s each on 16 vCPUs (AMD EPYC).", "r²SCAN relaxation of the stack in our DFT code, 10 runs (375 atoms): 516 to 1,928 s each on 16 vCPUs (AMD EPYC, Intel Xeon)."]}